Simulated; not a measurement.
{"formula": "CaPa2Se6", "space_group": "C2/m", "property": "spin–orbit splittings at the band edges", "method": {"name": "r²SCAN with spin–orbit coupling", "program": "dft", "known_error": "In our tests on 11 semiconductors with no atom heavier than tellurium, r²SCAN's split-off energies were typically 5% under the measured ones (in Carrier and Wei, arXiv:cond-mat/0403409), while its gaps are usually too narrow, and its spin splittings have had only one test against measurement (Sakano et al., arXiv:1205.3005)."}, "notes": ["The bands, and so the gap, were made self-consistent with spin–orbit coupling, with no atom moved.", "The crystal has an inversion, which with time reversal keeps every level twofold, so no band's spins are split.", "Coordinates of k are in the reciprocal axes of the conventional cell.", "The remaining notes are on the crystal's structure and ground state.", "Few compounds of Pa have been made, so a missing competing phase is likelier than usual.", "The gap in r²SCAN+rVV10 is typically 20 to 30% too narrow, by our tests.", "With spin–orbit coupling a gap in r²SCAN+rVV10 is usually too narrow, so it needn't be nearer the real one than the gap without."], "values": {"r²SCAN_gap_without_the_coupling_eV": 1.63, "r²SCAN_gap_with_the_coupling_eV": 1.49, "valence_top_at": "near k = (0, 0.25, 0)", "conduction_bottom_at": "near k = (0.25, 0, 0.08)", "valence_spin_splitting_meV": 0, "valence_spin_splitting_coefficient_α_eV_Å": 0, "conduction_spin_splitting_meV": 0, "conduction_spin_splitting_coefficient_α_eV_Å": 0}, "structure": {"cell": {"a": 7.251, "b": 12.308, "c": 7.287, "beta": 114.87}, "sites": [["Ca", "2a", 0, 0, 0], ["Pa", "4h", 0, 0.1684, 0.5], ["Se", "4i", 0.2254, 0, 0.7467], ["Se", "8j", 0.2224, 0.1782, 0.2711]], "relaxed_in": "r²SCAN+rVV10", "starting_structure": "a calculated one from the Alexandria database"}, "ground_state": {"method": "r²SCAN+rVV10", "program": "dft", "energy_above_hull_meV_per_atom": 61, "magnetic_order": "none"}, "notes_on_the_results": {"notes": ["Without the coupling, the conduction edge at the zone-boundary point k = (0, 0, 0.5) has three levels within 114 meV. With it, the second pair of levels there lies 82 meV higher than the first, and the third 172 meV higher. The closest fit to one threefold level has a split-off energy of 106 meV, with the reverse of the coupling's sign in p orbitals. That doesn't count as a value, since they may be unrelated f levels of Pa.", "Without the coupling, the valence edge isn't a threefold level that lies clear of the other bands, so it gets no split-off energy.", "The remaining notes are on the crystal's structure and ground state.", "Another structure of this formula, one built by analogy with a form of InPa₂Se₆, in space group C2/m too but with its atoms arranged differently, lies 51 meV per atom below the crystal."]}, "run_times": {"this_property": ["r²SCAN single point, 2 runs (9 atoms): 16 s (32 k-points) and 32 s (135 k-points) on 4 vCPUs (Intel Xeon).", "r²SCAN single point with band energies (9 atoms, 32 k-points, bands at 85 k-points): 10 s on 16 vCPUs (AMD EPYC).", "r²SCAN single point with band energies, 2 runs (9 atoms, 32 k-points): 32 s (bands at 30 k-points) and 39 s (bands at 46 k-points) on 4 vCPUs (Intel Xeon).", "r²SCAN+SOC single point with band energies (9 atoms, 32 k-points, with a search for the band edges over many further k-points): 12 s on 16 vCPUs (AMD EPYC).", "Together these used 14 vCPU-minutes."]}}